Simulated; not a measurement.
{"formula": "Ca3Zn2Sn7", "space_group": "P2/m", "property": "Bader charges", "method": {"name": "r²SCAN, with Bader's analysis of the density", "program": "our DFT code", "known_error": "In our tests on over 100 crystals, our DFT code's and VASP's mean charges of an element differed by 0.01 e in the median, and by about 0.3 e at most, in perchlorates, where our DFT code's match a calculation with all the electrons."}, "notes": ["Sites are numbered by element in the order of the structure's list, and are given only where an element's atoms differ by 0.05 e or more.", "A Bader charge is not an oxidation state: in a salt it's usually smaller, and in an alloy it also counts how the atoms share the space.", "Our own script averages the atoms' charges, and gives any maximum of the density on a bond between two like atoms of a non-metal or metalloid to those atoms.", "Electrons between the atoms, as in an electride, count as an atom's unless the density has a maximum there.", "The values leave out spin–orbit coupling.", "The remaining notes are on the crystal's structure and ground state.", "r²SCAN puts grey tin, the reference for Sn, about 0.1 eV per atom too far below white tin, the metal (against the real difference in Mehl et al., arXiv:2010.07168). So a metal's formation energy can be about 0.1 eV too high for each Sn atom, as our fit to measured intermetallics also finds, with a wide scatter. That changes its energy above the hull only where elemental Sn is a competing phase."], "values": {"mean_charges_e": {"Ca": 1.39, "Zn": -0.16, "Sn": -0.55}, "charges_of_unlike_sites_e": {"Ca1": 1.35, "Ca2": 1.41, "Sn1": -0.31, "Sn2": -0.83, "Sn3": -0.47, "Sn4": -0.47}, "mean_basin_volumes_Å3": {"Ca": 15.9, "Zn": 19.6, "Sn": 32.8}}, "structure": {"cell": {"a": 4.838, "b": 4.576, "c": 14.489, "beta": 99.35}, "sites": [["Ca", "1a", 0, 0, 0], ["Ca", "2n", 0.3165, 0.5, 0.6317], ["Zn", "2m", 0.1289, 0, 0.2699], ["Sn", "1e", 0.5, 0.5, 0], ["Sn", "2m", 0.2253, 0, 0.4496], ["Sn", "2m", 0.4152, 0, 0.826], ["Sn", "2n", 0.0865, 0.5, 0.1673]], "relaxed_in": "r²SCAN", "starting_structure": "a calculated one from the Alexandria database"}, "ground_state": {"method": "r²SCAN", "program": "our DFT code", "energy_above_hull_meV_per_atom": 121, "magnetic_order": "none"}, "run_times": {"this_property": ["Our DFT code, r²SCAN single point with Bader charges (12 atoms, 330 k-points): 23 s on 16 vCPUs (Intel Xeon)."]}}